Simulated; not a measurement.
{"formula": "Sr4CaAg", "space_group": "C2/c", "property": "electric field gradients and quadrupole couplings", "method": {"name": "r²SCAN", "program": "dft", "known_error": "In our tests on 74 crystals, 83 quadrupole couplings of various elements lay typically 10% from the measured ones, and within 25% four times in five, though small ones can be far off."}, "notes": ["The gradients are for atoms at rest. Vzz is the tensor's principal value of largest size. A coupling is the size of eQVzz/h, for the isotope's tabulated quadrupole moment Q (Stone, IAEA, INDC(NDS)-0833, 2021). A site's number counts its element's sites in the structure's order."], "caution": "Some of these results are doubtful; see the notes after them.", "values": {"sites": {"Sr1": {"Vzz_1e21_V_per_m2": -2.27, "asymmetry": 0.55, "isotope": "87Sr", "quadrupole_coupling_size_MHz": 16.7, "highest_NQR_line_MHz": 2.72}, "Sr2": {"Vzz_1e21_V_per_m2": 1.97, "asymmetry": 0.38, "isotope": "87Sr", "quadrupole_coupling_size_MHz": 14.5, "highest_NQR_line_MHz": 2.4}, "Ca": {"Vzz_1e21_V_per_m2": 0.49, "asymmetry": 0.83, "Vzz_axis": "along b", "isotope": "43Ca", "quadrupole_coupling_size_MHz": 0.481, "highest_NQR_line_MHz": 0.095}, "Ag": {"Vzz_1e21_V_per_m2": 3.65, "asymmetry": 0.83}}}, "structure": {"cell": {"a": 10.763, "b": 15.082, "c": 7.192, "beta": 108.58}, "sites": [["Sr", "8f", 0.1077, 0.166, 0.0536], ["Sr", "8f", 0.2269, 0.4067, 0.3718], ["Ca", "4e", 0, 0.6125, 0.25], ["Ag", "4e", 0, 1.0002, 0.25]], "relaxed_in": "r²SCAN", "starting_structure": "a calculated one from the Alexandria database"}, "ground_state": {"method": "r²SCAN", "program": "dft", "energy_above_hull_meV_per_atom": 69, "magnetic_order": "none"}, "notes_on_the_results": {"notes": ["At Sr1, Sr2 and Ag, a coarser mesh of k-points may change the gradient by up to a quarter, or by 0.04 × 10²¹ V/m² where it is small.", "Where the asymmetry is near 1, Vzz's sign and axis say little."]}, "run_times": {"this_property": ["r²SCAN single point with electric field gradients, 2 runs (12 atoms): 21 s (200 k-points) and 72 s (441 k-points) on 16 vCPUs (Intel Xeon)."]}}